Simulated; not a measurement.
{"series": "On fluorinated wurtzite ZnO(10-10), with 11.9 F per nm², ZnL₂ hands one L to one Zn atom, and leaves with one of the surface's halogen atoms", "what_changes": "the ligand L", "about": "These values are gathered from the members' own records, and the series may have further members that aren't given here. A pair of members is compared in the methods that have both. The methods disagree on it if two put it in opposite orders, each by more than any stated margin, and it's otherwise too close to tell if one is within that margin. Signs are counted likewise. A percentage is null where the mean size is within the margin. Agreement between methods doesn't show that they're right.", "quantities": [{"quantity": "the saddle's energy from the gas, in eV", "methods_and_checks": ["A model of a step in thermal atomic layer etching. Materials and reagents are varied systematically, so this pair needn't be a known or workable etch. A star marks what is bound to the surface. Each gas is the one written molecule, though some would condense or form dimers, as those of Al and Ga do strongly. Plane-wave PAW DFT on slabs in the DFT code, with no zero-point terms. A learned potential proposed the structures, r²SCAN+rVV10 converged them, and any other method is a single point on those. This sort missed our check against the temperatures at which chlorosilanes begin to exchange Cl for F on fluoride powders, which tests only an order. Over 14 cases, the path's highest point over the free reagent in r²SCAN+rVV10 put 16 of 22 like pairs (73%) in the measured order, where the mark was 75% and chance gives 50%. No other reagent or sort of surface was tested. Si(CH₃)₄, which doesn't react, lay above SiCl₄ on 5 of the 5 fluorides that have both values, where the mark was 5 of 6. No single step's measured barrier was found. RPBE has no dispersion term, so can put a state that dispersion binds, as it does a large adsorbed molecule, far too high. The methods' agreement is therefore also counted without it. A search with twice the effort and another seed led DFT to a highest saddle or a product over 0.1 eV lower in 8 of 28 repeated cases (by up to 1.19 eV), and to another sort of outcome in 3. On bare oxides alone, it found a lower one in 4 of 7. "], "members": [{"member": "CH₃", "note": "F* + Zn(CH₃)₂ → CH₃* + ZnF(CH₃). Zn goes to a bridging F that isn't bonded to that Zn atom. The path's last stretch only trades one F for another, and may not be needed. The barrier counts from a state in which one of the gas's ligands is also bonded to another metal atom than the reacting one, and so includes its release from there. In r²SCAN+rVV10 this path's own products lie 0.9 eV above the saddle. It's on the prepared surface, which can rebuild to a lower form. Its own record lists a doubt.", "r²SCAN+rVV10": -0.46, "HSE06-D3(BJ)": -0.3, "rev-vdW-DF2": -0.12, "RPBE": 0.88}, {"member": "C₂H₅", "note": "F* + Zn(C₂H₅)₂ → C₂H₅* + ZnF(C₂H₅). Zn goes to a bridging F of the same Zn atom. The barrier counts from a state in which one of the gas's ligands is also bonded to another metal atom than the reacting one, and so includes its release from there. In r²SCAN+rVV10 this path's own products lie 0.9 eV above the saddle. It's on the prepared surface, which can rebuild to a lower form. The gap all but closes on the way. Its own record lists a doubt.", "r²SCAN+rVV10": -0.55, "HSE06-D3(BJ)": -0.41, "rev-vdW-DF2": -0.29, "RPBE": 0.85}, {"member": "acac", "note": "F* + Zn(acac)₂ → acac* + ZnF(acac). acac is acetylacetonate. Zn goes to a bridging F of the same Zn atom. The Zn–F bond is already made at the path's start, and its forming may have a barrier. In r²SCAN+rVV10 this path's own products lie 1.0 eV above the saddle. No path was converged up to one of its minima, so a higher saddle may lie there. A second try's path, which wasn't taken, has its top 0.6 eV lower in r²SCAN+rVV10, so there may be an easier way. It's on the prepared surface, which can rebuild to a lower form. Its own record lists a doubt. Its saddle is very loose, or another motion's.", "r²SCAN+rVV10": -0.93, "HSE06-D3(BJ)": -0.71, "rev-vdW-DF2": -0.42, "RPBE": 1.55}], "agreement": {"margin": 0.03, "all methods but RPBE": {"on_each_member's_sign": {"agree": 3, "disagree": 0}, "on_each_pair's_order": {"agree": 3, "disagree": 0}}, "all methods": {"on_each_member's_sign": {"agree": 0, "disagree": 3}, "on_each_pair's_order": {"agree": 0, "disagree": 2, "too_close_to_tell": 1}}, "HSE06-D3(BJ) against r²SCAN+rVV10": {"on_each_member's_sign": {"agree": 3, "disagree": 0}, "on_each_pair's_order": {"agree": 3, "disagree": 0}, "mean_difference": 0.173, "mean_absolute_difference_as_percent_of_the_mean_size": 26.8, "mean_absolute_difference_in_changes_between_members_as_percent_of_their_mean_size": 17.0}, "rev-vdW-DF2 against r²SCAN+rVV10": {"on_each_member's_sign": {"agree": 3, "disagree": 0}, "on_each_pair's_order": {"agree": 3, "disagree": 0}, "mean_difference": 0.37, "mean_absolute_difference_as_percent_of_the_mean_size": 57.2, "mean_absolute_difference_in_changes_between_members_as_percent_of_their_mean_size": 53.2}, "RPBE against r²SCAN+rVV10": {"on_each_member's_sign": {"agree": 0, "disagree": 3}, "on_each_pair's_order": {"agree": 0, "disagree": 2, "too_close_to_tell": 1}, "mean_difference": 1.74, "mean_absolute_difference_as_percent_of_the_mean_size": 269.1, "mean_absolute_difference_in_changes_between_members_as_percent_of_their_mean_size": 242.6}}}, {"quantity": "the adsorption energy, in eV", "methods_and_checks": ["A model of a step in thermal atomic layer etching. Materials and reagents are varied systematically, so this pair needn't be a known or workable etch. A star marks what is bound to the surface. Each gas is the one written molecule, though some would condense or form dimers, as those of Al and Ga do strongly. Plane-wave PAW DFT on slabs in the DFT code, with no zero-point terms. A learned potential proposed the structures, r²SCAN+rVV10 converged them, and any other method is a single point on those. This sort missed our check against the temperatures at which chlorosilanes begin to exchange Cl for F on fluoride powders, which tests only an order. Over 14 cases, the path's highest point over the free reagent in r²SCAN+rVV10 put 16 of 22 like pairs (73%) in the measured order, where the mark was 75% and chance gives 50%. No other reagent or sort of surface was tested. Si(CH₃)₄, which doesn't react, lay above SiCl₄ on 5 of the 5 fluorides that have both values, where the mark was 5 of 6. No single step's measured barrier was found. RPBE has no dispersion term, so can put a state that dispersion binds, as it does a large adsorbed molecule, far too high. The methods' agreement is therefore also counted without it. A search with twice the effort and another seed led DFT to a highest saddle or a product over 0.1 eV lower in 8 of 28 repeated cases (by up to 1.19 eV), and to another sort of outcome in 3. On bare oxides alone, it found a lower one in 4 of 7. "], "members": [{"member": "CH₃", "note": "F* + Zn(CH₃)₂ → CH₃* + ZnF(CH₃). The gas is bound as an adduct, by its Zn to the surface's F. It's on the prepared surface, which can rebuild to a lower form. Its own record lists a doubt. In the adsorbed complex, from which the barrier counts, a CH₃ bridges to Zn134, which has moved 1.9 Å from its site and let go of O118. ", "r²SCAN+rVV10": -0.94, "HSE06-D3(BJ)": -0.79, "rev-vdW-DF2": -0.66, "RPBE": 0.07}, {"member": "C₂H₅", "note": "F* + Zn(C₂H₅)₂ → C₂H₅* + ZnF(C₂H₅). The gas is bound as an adduct, by its Zn to the surface's F. It's on the prepared surface, which can rebuild to a lower form. The gap all but closes on the way. Its own record lists a doubt. In the adsorbed complex, from which the barrier counts, a C₂H₅ bridges to Zn134, which has moved 1.9 Å from its site and let go of O118. ", "r²SCAN+rVV10": -1.1, "HSE06-D3(BJ)": -0.95, "rev-vdW-DF2": -0.82, "RPBE": 0.05}, {"member": "acac", "note": "F* + Zn(acac)₂ → acac* + ZnF(acac). acac is acetylacetonate. The gas is bound as an adduct, by its Zn to the surface's F. It's on the prepared surface, which can rebuild to a lower form. Its own record lists a doubt.", "r²SCAN+rVV10": -1.79, "HSE06-D3(BJ)": -1.56, "rev-vdW-DF2": -1.26, "RPBE": 0.81}], "agreement": {"margin": 0.03, "all methods but RPBE": {"on_each_member's_sign": {"agree": 3, "disagree": 0}, "on_each_pair's_order": {"agree": 3, "disagree": 0}}, "all methods": {"on_each_member's_sign": {"agree": 0, "disagree": 3}, "on_each_pair's_order": {"agree": 0, "disagree": 2, "too_close_to_tell": 1}}, "HSE06-D3(BJ) against r²SCAN+rVV10": {"on_each_member's_sign": {"agree": 3, "disagree": 0}, "on_each_pair's_order": {"agree": 3, "disagree": 0}, "mean_difference": 0.177, "mean_absolute_difference_as_percent_of_the_mean_size": 13.8, "mean_absolute_difference_in_changes_between_members_as_percent_of_their_mean_size": 9.4}, "rev-vdW-DF2 against r²SCAN+rVV10": {"on_each_member's_sign": {"agree": 3, "disagree": 0}, "on_each_pair's_order": {"agree": 3, "disagree": 0}, "mean_difference": 0.363, "mean_absolute_difference_as_percent_of_the_mean_size": 28.5, "mean_absolute_difference_in_changes_between_members_as_percent_of_their_mean_size": 29.4}, "RPBE against r²SCAN+rVV10": {"on_each_member's_sign": {"agree": 0, "disagree": 3}, "on_each_pair's_order": {"agree": 0, "disagree": 2, "too_close_to_tell": 1}, "mean_difference": 1.59, "mean_absolute_difference_as_percent_of_the_mean_size": 124.3, "mean_absolute_difference_in_changes_between_members_as_percent_of_their_mean_size": 187.1}}}, {"quantity": "the reaction energy, in eV", "methods_and_checks": ["A model of a step in thermal atomic layer etching. Materials and reagents are varied systematically, so this pair needn't be a known or workable etch. A star marks what is bound to the surface. Each gas is the one written molecule, though some would condense or form dimers, as those of Al and Ga do strongly. Plane-wave PAW DFT on slabs in the DFT code, with no zero-point terms. A learned potential proposed the structures, r²SCAN+rVV10 converged them, and any other method is a single point on those. This sort missed our check against the temperatures at which chlorosilanes begin to exchange Cl for F on fluoride powders, which tests only an order. Over 14 cases, the path's highest point over the free reagent in r²SCAN+rVV10 put 16 of 22 like pairs (73%) in the measured order, where the mark was 75% and chance gives 50%. No other reagent or sort of surface was tested. Si(CH₃)₄, which doesn't react, lay above SiCl₄ on 5 of the 5 fluorides that have both values, where the mark was 5 of 6. No single step's measured barrier was found. RPBE has no dispersion term, so can put a state that dispersion binds, as it does a large adsorbed molecule, far too high. The methods' agreement is therefore also counted without it. A search with twice the effort and another seed led DFT to a highest saddle or a product over 0.1 eV lower in 8 of 28 repeated cases (by up to 1.19 eV), and to another sort of outcome in 3. On bare oxides alone, it found a lower one in 4 of 7. "], "members": [{"member": "CH₃", "note": "F* + Zn(CH₃)₂ → CH₃* + ZnF(CH₃). It's on the prepared surface, which can rebuild to a lower form. The surface after is in the lowest form that was found with the ligand on that atom, and not the path's own. In that form the metal atom has moved by 4.5 Å, and the value includes that. In that form, 1 of the surface's own O has changed site. That state's energy includes this, on which the methods can differ much. Its own record lists a doubt.", "r²SCAN+rVV10": 0.11, "rev-vdW-DF2": 0.0, "RPBE": 0.0, "HSE06-D3(BJ)": 0.17}, {"member": "C₂H₅", "note": "F* + Zn(C₂H₅)₂ → C₂H₅* + ZnF(C₂H₅). It's on the prepared surface, which can rebuild to a lower form. The gap all but closes on the way. The surface after is in the lowest form that was found with the ligand on that atom, and not the path's own. In that form the metal atom has moved by 4.5 Å, and the value includes that. In that form, 1 of the surface's own O has changed site. That state's energy includes this, on which the methods can differ much. Its own record lists a doubt.", "r²SCAN+rVV10": 0.01, "rev-vdW-DF2": -0.11, "RPBE": -0.08, "HSE06-D3(BJ)": 0.09}, {"member": "acac", "note": "F* + Zn(acac)₂ → acac* + ZnF(acac). acac is acetylacetonate. It's on the prepared surface, which can rebuild to a lower form. The surface after is in the lowest form that was found with the ligand on that atom, and not the path's own. In that form, 1 of the surface's own O has changed site. That state's energy includes this, on which the methods can differ much. Its own record lists a doubt.", "r²SCAN+rVV10": -0.66, "rev-vdW-DF2": -0.47, "RPBE": 0.65, "HSE06-D3(BJ)": -0.5, "ωB97M-V": -0.74}], "agreement": {"margin": 0.03, "all methods but RPBE": {"on_each_member's_sign": {"agree": 1, "disagree": 1, "too_close_to_tell": 1}, "on_each_pair's_order": {"agree": 3, "disagree": 0}}, "all methods": {"on_each_member's_sign": {"agree": 0, "disagree": 2, "too_close_to_tell": 1}, "on_each_pair's_order": {"agree": 1, "disagree": 2}}, "rev-vdW-DF2 against r²SCAN+rVV10": {"on_each_member's_sign": {"agree": 1, "disagree": 0, "too_close_to_tell": 2}, "on_each_pair's_order": {"agree": 3, "disagree": 0}, "mean_difference": -0.0133, "mean_absolute_difference_as_percent_of_the_mean_size": 53.8, "mean_absolute_difference_in_changes_between_members_as_percent_of_their_mean_size": 40.3}, "HSE06-D3(BJ) against r²SCAN+rVV10": {"on_each_member's_sign": {"agree": 2, "disagree": 0, "too_close_to_tell": 1}, "on_each_pair's_order": {"agree": 3, "disagree": 0}, "mean_difference": 0.1, "mean_absolute_difference_as_percent_of_the_mean_size": 38.5, "mean_absolute_difference_in_changes_between_members_as_percent_of_their_mean_size": 13.0}, "RPBE against r²SCAN+rVV10": {"on_each_member's_sign": {"agree": 0, "disagree": 1, "too_close_to_tell": 2}, "on_each_pair's_order": {"agree": 1, "disagree": 2}, "mean_difference": 0.37, "mean_absolute_difference_as_percent_of_the_mean_size": 193.6, "mean_absolute_difference_in_changes_between_members_as_percent_of_their_mean_size": 184.4}}}]}